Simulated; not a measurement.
{"formula": "Ag4CdGe2S7", "space_group": "Cc", "property": "vacancy", "of": {"defect": "Ge vacancy", "site": ["Ge", "4a", 0.138, 0.1799, 0.711], "charge": 0}, "method": {"name": "r²SCAN supercell, relaxed in a fixed cell", "program": "dft", "known_error": "In 25 pure metals the vacancy's energy was 0.3 eV from the measured one on average and up to 1.1 eV off, and five vacancies other than O's in compounds with a gap were 0.2 to 1.1 eV too low; no alloy or metallic compound was checked, and of magnetic compounds only two oxides, whose O vacancies were 0.3 and 0.9 eV too high."}, "notes": ["It is in a supercell of 84 atoms that repeats every 10.6 Å.", "In the compound the chemical potential of Ge is at most its element's, and wherever it is lower, the vacancy costs less by as much.", "Only the neutral defect was calculated, though in a crystal with a gap a charged one may cost less.", "An element's sites are numbered in the order in which the structure lists them.", "The remaining notes are on the crystal's structure and ground state.", "r²SCAN puts Cu's and Ag's filled d levels too high, so such a compound's gap is typically 0.6 to 1.1 eV too narrow, and can close."], "values": {"formation_energy_with_its_atom_put_in_its_element_eV": 2.65, "element_as": "Ge (space group Fd-3m)", "change_of_net_moment_muB": 0.0}, "structure": {"cell": {"a": 17.568, "b": 6.834, "c": 10.588, "beta": 93.36}, "sites": [["Ag", "4a", 0, 0.1178, 0], ["Ag", "4a", 0.0683, 0.2998, 0.3547], ["Ag", "4a", 0.2182, 0.3148, 0.0744], ["Ag", "4a", 0.2752, 0.1703, 0.4543], ["Cd", "4a", 0.4275, 0.1697, 0.1657], ["Ge", "4a", 0.138, 0.1799, 0.711], ["Ge", "4a", 0.349, 0.3279, 0.7849], ["S", "4a", 0.046, 0.3245, 0.8143], ["S", "4a", 0.1098, 0.1252, 0.1656], ["S", "4a", 0.1636, 0.3421, 0.5412], ["S", "4a", 0.2445, 0.1722, 0.8571], ["S", "4a", 0.3185, 0.3591, 0.2557], ["S", "4a", 0.3895, 0.1852, 0.6127], ["S", "4a", 0.4398, 0.2917, 0.9379]], "relaxed_in": "r²SCAN", "starting_structure": "a calculated one from the Materials Project"}, "ground_state": {"method": "r²SCAN", "program": "dft", "energy_above_hull_meV_per_atom": 4, "magnetic_order": "none"}, "notes_on_the_results": {"notes": ["Of the sites that DFT relaxed, the cheapest is Ge1. With no atom moved, it would take 5.76 eV in a run without spin, and perhaps far less with spin.", "Relaxing moves the nearest atoms: 4 S by between 1.27 Å inwards and 0.05 Å outwards. The distances that shorten by 0.4 Å or more, to under 3.6 Å, are 2 S–S from 3.66 to 2.08 Å, 1 Ag–Ag from 3.83 to 3.02 Å, 1 Ag–Ag from 4.08 to 3.06 Å, 1 Ag–Ag from 3.71 to 3.17 Å, 2 Ag–Cd from 3.83 to 3.37 Å, 1 Ag–Ag from 3.83 to 3.40 Å and 3 more, which may include new bonds. Further out, 3 Ag move by 0.7 to 1.0 Å.", "The crystal's gap in r²SCAN is 1.15 eV, and the vacancy leaves no level deep in it, and no free electrons or holes.", "A learned potential (PET-OMat) gave DFT its first guess. It also pushed the atoms around this vacancy to look for other minima, and found seven low ones, of which DFT took the six lowest. One of those led DFT to the form that counts. Such a search can miss a still lower one. Six further starting structures for DFT, on one of the sites, had a new bond or two between the vacancy's anions. Those gave no clearly lower form. Also relaxed: Ge1 from a starting structure with bonded anions, 0.16 eV higher (its largest move is S's 1.48 Å and its shortest new contact is S–S at 2.08 Å); Ge1 from the undistorted crystal, 0.21 eV higher (its largest move is Ag's 1.84 Å and its shortest new contact is S–S at 2.09 Å); Ge1 from its first guess, 0.58 eV higher (its largest move is Ag's 1.94 Å and its shortest new contact is S–S at 2.02 Å); Ge1 from a starting structure with bonded anions, 0.76 eV higher; Ge1 from another pushed guess, 0.82 eV higher; Ge1 from another pushed guess, 0.97 eV higher; Ge1 from a starting structure with bonded anions, 1.27 eV higher; Ge1 from a starting structure with bonded anions, 1.48 eV higher. A further site was relaxed only with that potential, which puts Ge2 higher, though it can misrank them."]}, "run_times": {"this_property": ["The learned potential PET-OMat, relaxations of a supercell with a vacancy (83 atoms, 2 defect positions): 2.8 min on 16 vCPUs (Intel Xeon).", "r²SCAN relaxation in a fixed cell, 15 runs (4 k-points): from 67 s (83 atoms, 7 steps) to 4.1 min (83 atoms, 30 steps) on 16 vCPUs (AMD EPYC), summing to 34 min.", "r²SCAN single point, 30 runs (83 atoms): from 31 s (4 k-points) to 97 s (4 k-points, spin-polarised) on 16 vCPUs (AMD EPYC), summing to 32 min.", "r²SCAN single point, 2 runs (28 atoms): 31 s (12 k-points) and 52 s (24 k-points) on 4 vCPUs (AMD EPYC).", "Together these used 18 vCPU-hours.", "Its runs, timed or not, include those on the perfect crystal, but not any shared ones behind its element's energy."]}}